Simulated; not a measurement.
{"material": "amorphous SiO₂/largely crystalline HfO₂ with an oxide layer of 50% La and 50% Mo", "family": "dipole layers between amorphous silica and largely crystalline hafnia", "design": {"dopant": "La", "codopant": "Mo", "share": 50}, "added_cations_1e14_per_cm2": {"La": 3.63, "Mo": 3.63}, "method": "Learned potentials made this structure. NEP89 quenched the two films, and PET-MAD relaxed them, and then, with every mass set to 25 u, melted the middle of the stack at 5000 K, held it at 3200 K for 4.5 ps, cooled it to 1400 K in 9 ps and then to 100 K, and relaxed it. r²SCAN at 500 eV (PAW, Γ point, dipole correction) then relaxed it for up to 12 steps, towards 0.12 eV/Å. Atoms tagged 0 stayed where the potentials put them, and those tagged 2 moved as one body. The undoped stacks' and crystalline oxides' values were calculated beforehand in the DFT code, with the same PAW files. A threshold shift is the vacuum step of a blank, which is the same stack with a layer of HfO₂, less this stack's.", "check_against_measurements": "This method missed its check: for six elements, differences between mean shifts were 0.32 V off, where 0.25 was allowed and predicting no change gives 0.44. That supports a large change's direction, and not its size. The other quantities are unchecked. No measured shift was compared for Mo.", "limits": "There is no silicon channel, gate metal or fixed charge, and the layer was put at the interface by hand. The potentials have no explicit long-range electrostatics. PET-MAD's energies favour large dipoles more than r²SCAN's do, so it probably exaggerates differences between layers. The slab's free faces can set its gap. The melt's height is fixed by an assumed volume for each oxide, which the added thickness mostly repeats.", "note": "This is one small glass. Its step scatters from glass to glass by 0.6 to 1.2 V, depending on the layer, so only the mean of many is a prediction. A state's shares are as the DFT code divides it among the atoms, and another division would give other shares.", "zero_of_the_shifts": "The blank only adds HfO₂ to HfO₂, which should shift nothing, yet its vacuum step lies 0.26 ± 0.05 V from that of the stack with no layer, for an unknown cause. So the zero of these shifts is unsure by about that much, and those from the blank were mostly more negative than the measured ones.", "threshold_shift_of_all_cells_V": {"mean": -0.446, "standard_error": 0.066, "cells": 127, "mean_from_the_stack_with_no_layer": -0.179}, "r2SCAN": {"vacuum_step_hafnia_less_silica_eV": -1.14, "slab_gap_eV": 2.919, "highest_filled_state_shares": {"O": 0.95, "Si": 0.0, "Hf": 0.05, "Mo": 0.0, "La": 0.0}, "lowest_empty_state_shares": {"O": 0.38, "Si": 0.0, "Hf": 0.02, "Mo": 0.57, "La": 0.03}, "threshold_shift_V": -0.69, "largest_force_left_eV_per_angstrom": 0.102, "dopants": {"La": {"effective_coordination_number": 5.36, "oxygen_bond_angstrom": 2.442, "share_of_its_oxygens_on_Si": 0.36, "share_of_its_oxygens_on_Hf": 0.32}, "Mo": {"effective_coordination_number": 4.06, "oxygen_bond_angstrom": 1.795, "share_of_its_oxygens_on_Si": 0.12, "share_of_its_oxygens_on_Hf": 0.35}}, "Si_O_Si_bridges": 44, "oxygens_on_one_Si": 8, "O_O_bonds": 0}, "structure_from_the_learned_potentials": {"cell_angstrom": [10.5, 10.5, 30.0], "elements": "O O Si O O Si O O O O Si Si O Si O O Si Si Si O Si O O O Si Si O O O O Si Si O O O O Si O O O O O Si O Si Si O Si O O O O Si O O O O O O O O Si O Si Si Si O O Si O O O O O Hf O O O O O O Hf Hf Hf Hf O Hf Hf O O O O O O O Hf O Hf O O O O O O Hf O Hf Hf O O Hf O Hf O O O O O Hf Hf Hf O O Hf O O O Hf O O O Hf Hf O O Hf O O O O Hf Hf O O O O O Mo O Mo O O O La O Mo O O O O Mo La O O O O La O O La", "tags": "10011100110111100111001010010100011010000001010000110001011001111111010121122121211112211111222221211221122211222122111111112222111221221211222211111111111111111111111111", "positions_angstrom": [[1.15, 5.021, 11.981], [4.109, 6.675, 7.294], [1.584, 4.051, 7.818], [9.013, 10.057, 14.152], [7.528, 5.848, 10.824], [1.928, 4.009, 11.02], [2.352, 7.379, 5.541], [8.678, 5.124, 7.435], [3.995, 2.095, 9.947], [8.31, 3.797, 9.434], [1.629, 8.667, 6.262], [7.823, 6.942, 12.043], [9.784, 7.921, 15.95], [1.392, 9.258, 9.287], [9.189, 0.152, 11.612], [1.655, 8.47, 7.888], [7.398, 9.168, 8.351], [5.305, 8.225, 13.372], [9.322, 0.778, 13.09], [7.941, 4.443, 16.223], [3.836, 0.393, 6.119], [2.869, 3.189, 7.35], [4.018, 8.42, 12.359], [0.127, 3.354, 7.653], [4.25, 2.388, 14.03], [7.943, 5.652, 6.071], [7.91, 9.407, 5.251], [10.34, 9.312, 9.665], [6.96, 10.434, 7.43], [2.188, 8.504, 10.492], [5.672, 6.67, 7.714], [6.789, 10.482, 5.81], [5.194, 10.15, 5.569], [1.977, 0.295, 9.231], [0.906, 10.291, 15.965], [5.534, 3.272, 6.476], [9.096, 9.357, 10.687], [0.074, 8.82, 5.774], [6.182, 8.06, 8.41], [6.534, 6.389, 6.383], [7.602, 4.289, 5.198], [2.514, 9.981, 5.868], [3.943, 3.288, 6.12], [4.277, 10.037, 10.192], [9.007, 8.393, 5.976], [3.286, 9.378, 11.317], [3.984, 0.674, 7.725], [2.973, 6.073, 6.288], [8.116, 2.613, 7.101], [3.692, 1.853, 5.366], [1.443, 2.488, 11.47], [1.712, 4.244, 9.437], [9.042, 3.619, 7.949], [3.614, 4.779, 5.466], [7.008, 1.477, 5.165], [3.534, 4.164, 11.406], [8.846, 6.849, 5.424], [4.884, 2.148, 12.504], [8.382, 6.1, 13.28], [8.65, 8.45, 7.575], [5.913, 5.393, 8.682], [3.575, 0.687, 9.265], [8.611, 2.185, 13.202], [1.791, 1.393, 12.645], [4.662, 2.982, 11.137], [6.94, 4.72, 9.816], [8.969, 7.962, 11.482], [6.033, 3.668, 10.649], [7.038, 2.917, 5.935], [7.753, 9.611, 9.824], [1.665, 5.462, 7.04], [4.617, 6.307, 17.44], [0.419, 5.98, 24.828], [3.853, 7.746, 19.224], [2.583, 4.168, 20.721], [8.06, 7.722, 22.82], [5.339, 0.726, 23.015], [1.376, 2.44, 20.991], [8.104, 2.47, 24.774], [1.433, 9.391, 20.734], [0.414, 2.481, 24.833], [5.02, 9.481, 19.29], [2.478, 7.739, 20.75], [0.034, 5.827, 19.335], [5.229, 5.974, 19.505], [0.412, 9.483, 24.835], [6.812, 4.221, 24.401], [8.026, 7.633, 20.6], [5.921, 2.428, 17.788], [3.03, 8.698, 16.72], [6.424, 7.98, 19.355], [1.235, 4.118, 19.092], [8.06, 4.219, 22.816], [8.104, 9.467, 24.78], [5.339, 4.226, 23.011], [1.562, 7.732, 24.406], [0.089, 0.728, 23.017], [2.38, 0.666, 20.661], [2.809, 7.738, 22.819], [4.016, 9.468, 21.113], [10.427, 5.512, 17.206], [8.059, 0.718, 22.821], [5.339, 7.729, 23.013], [9.166, 4.16, 19.131], [5.158, 2.34, 19.576], [0.087, 7.731, 23.019], [4.224, 2.477, 23.3], [6.81, 7.722, 24.404], [8.687, 1.521, 18.891], [6.239, 0.367, 19.963], [1.56, 0.731, 24.409], [8.109, 5.966, 24.774], [9.475, 2.476, 23.303], [3.868, 2.417, 21.211], [5.663, 2.474, 24.828], [2.855, 9.483, 24.779], [4.135, 4.171, 19.369], [9.279, 2.486, 21.185], [7.851, 4.356, 20.696], [7.75, 3.104, 17.6], [0.018, 2.455, 19.41], [4.32, 3.96, 14.329], [5.68, 9.65, 14.081], [8.008, 0.879, 20.676], [2.81, 4.229, 22.815], [2.86, 5.981, 24.77], [2.857, 2.484, 24.777], [9.477, 5.975, 23.302], [2.241, 6.099, 16.021], [6.69, 6.017, 20.982], [3.957, 5.988, 21.153], [9.473, 9.478, 23.306], [6.808, 0.721, 24.406], [3.794, 0.768, 19.131], [5.666, 5.975, 24.825], [4.227, 5.978, 23.297], [9.278, 5.959, 21.132], [0.089, 4.226, 23.017], [1.407, 5.976, 20.883], [8.758, 9.496, 21.022], [1.564, 4.229, 24.404], [4.222, 9.478, 23.304], [5.662, 9.474, 24.832], [2.81, 0.735, 22.822], [0.427, 0.95, 13.355], [7.122, 8.884, 16.17], [2.556, 0.108, 12.073], [10.484, 9.173, 14.96], [9.022, 7.162, 18.903], [6.212, 10.326, 15.799], [2.631, 2.067, 13.837], [7.358, 1.101, 16.012], [5.102, 10.16, 17.257], [7.984, 6.576, 16.8], [6.511, 7.805, 12.369], [0.624, 4.041, 16.414], [1.281, 1.022, 18.851], [10.067, 2.754, 17.06], [2.213, 3.306, 16.627], [1.601, 7.06, 18.588], [2.968, 7.083, 17.314], [3.091, 5.694, 13.786], [6.723, 2.682, 20.782], [6.78, 4.718, 18.824], [4.677, 1.342, 15.19], [4.834, 7.046, 14.333], [2.787, 0.909, 16.885], [1.042, 8.379, 13.867], [0.409, 4.237, 14.674], [9.494, 4.217, 12.78]]}, "structure_after_r2SCAN": {"cell_angstrom": [10.5, 10.5, 30.0], "elements": "O O Si O O Si O O O O Si Si O Si O O Si Si Si O Si O O O Si Si O O O O Si Si O O O O Si O O O O O Si O Si Si O Si O O O O Si O O O O O O O O Si O Si Si Si O O Si O O O O O Hf O O O O O O Hf Hf Hf Hf O Hf Hf O O O O O O O Hf O Hf O O O O O O Hf O Hf Hf O O Hf O Hf O O O O O Hf Hf Hf O O Hf O O O Hf O O O Hf Hf O O Hf O O O O Hf Hf O O O O O Mo O Mo O O O La O Mo O O O O Mo La O O O O La O O La", "tags": "10011100110111100111001010010100011010000001010000110001011001111111010121122121211112211111222221211221122211222122111111112222111221221211222211111111111111111111111111", "positions_angstrom": [[1.092, 4.929, 12.032], [4.109, 6.675, 7.294], [1.584, 4.051, 7.818], [9.079, 10.048, 14.024], [7.578, 5.919, 10.735], [1.891, 3.984, 11.032], [2.352, 7.379, 5.541], [8.678, 5.124, 7.435], [4.034, 2.145, 9.867], [8.283, 3.783, 9.404], [1.629, 8.667, 6.262], [7.906, 6.965, 11.957], [9.835, 7.837, 15.683], [1.42, 9.268, 9.277], [9.309, 0.211, 11.527], [1.655, 8.47, 7.888], [7.398, 9.168, 8.351], [5.416, 8.227, 13.267], [9.395, 0.814, 13.013], [8.377, 4.427, 15.793], [3.836, 0.393, 6.119], [2.869, 3.189, 7.35], [4.082, 8.363, 12.296], [0.127, 3.354, 7.653], [4.361, 2.409, 13.938], [7.943, 5.652, 6.071], [7.91, 9.407, 5.251], [10.366, 9.331, 9.603], [6.96, 10.434, 7.43], [2.228, 8.496, 10.463], [5.672, 6.67, 7.714], [6.789, 10.482, 5.81], [5.194, 10.15, 5.569], [2.003, 0.305, 9.246], [0.971, 10.178, 15.892], [5.534, 3.272, 6.476], [9.149, 9.387, 10.648], [0.074, 8.82, 5.774], [6.182, 8.06, 8.41], [6.534, 6.389, 6.383], [7.602, 4.289, 5.198], [2.514, 9.981, 5.868], [3.943, 3.288, 6.12], [4.301, 10.074, 10.2], [9.007, 8.393, 5.976], [3.326, 9.357, 11.3], [3.984, 0.674, 7.725], [2.973, 6.073, 6.288], [8.116, 2.613, 7.101], [3.692, 1.853, 5.366], [1.633, 2.414, 11.472], [1.685, 4.223, 9.444], [9.042, 3.619, 7.949], [3.614, 4.779, 5.466], [7.008, 1.477, 5.165], [3.521, 4.215, 11.358], [8.846, 6.849, 5.424], [4.872, 2.134, 12.392], [8.388, 6.18, 13.263], [8.65, 8.45, 7.575], [5.913, 5.393, 8.682], [3.594, 0.713, 9.266], [8.659, 2.198, 13.18], [1.888, 1.355, 12.673], [4.658, 3.04, 11.069], [6.972, 4.744, 9.807], [9.067, 7.997, 11.455], [6.036, 3.748, 10.672], [7.038, 2.917, 5.935], [7.78, 9.615, 9.818], [1.665, 5.462, 7.04], [5.14, 6.613, 17.202], [0.677, 6.178, 24.538], [4.142, 7.931, 18.926], [2.897, 4.373, 20.425], [8.317, 7.92, 22.53], [5.597, 0.924, 22.725], [1.677, 2.665, 20.699], [8.362, 2.668, 24.484], [1.714, 9.558, 20.497], [0.672, 2.678, 24.543], [5.311, 9.674, 19.066], [2.74, 7.902, 20.46], [0.321, 6.048, 18.981], [5.571, 6.179, 19.258], [0.67, 9.681, 24.545], [7.07, 4.419, 24.111], [8.338, 7.827, 20.312], [6.282, 2.669, 17.528], [3.317, 8.715, 16.246], [6.702, 8.188, 19.172], [1.589, 4.304, 18.744], [8.317, 4.417, 22.526], [8.362, 9.664, 24.49], [5.596, 4.424, 22.721], [1.819, 7.93, 24.116], [0.347, 0.926, 22.727], [2.653, 0.838, 20.396], [3.067, 7.935, 22.529], [4.28, 9.659, 20.839], [10.793, 5.626, 16.966], [8.317, 0.916, 22.531], [5.596, 7.927, 22.723], [9.494, 4.318, 18.845], [5.422, 2.5, 19.262], [0.345, 7.929, 22.729], [4.481, 2.675, 23.01], [7.068, 7.92, 24.114], [8.992, 1.69, 18.589], [6.521, 0.579, 19.685], [1.817, 0.929, 24.119], [8.366, 6.164, 24.484], [9.733, 2.673, 23.013], [4.163, 2.622, 20.918], [5.92, 2.672, 24.538], [3.113, 9.68, 24.489], [4.492, 4.395, 19.106], [9.563, 2.67, 20.891], [8.178, 4.55, 20.402], [8.115, 3.225, 17.326], [0.338, 2.63, 19.13], [4.376, 3.986, 14.174], [5.782, 9.675, 13.943], [8.294, 1.075, 20.38], [3.068, 4.427, 22.525], [3.118, 6.179, 24.48], [3.115, 2.682, 24.487], [9.735, 6.173, 23.012], [2.711, 5.948, 16.057], [6.997, 6.177, 20.715], [4.234, 6.209, 20.869], [9.731, 9.676, 23.016], [7.066, 0.919, 24.116], [4.049, 0.939, 18.861], [5.924, 6.173, 24.535], [4.485, 6.176, 23.007], [9.575, 6.153, 20.838], [0.347, 4.424, 22.727], [1.683, 6.14, 20.574], [9.042, 9.698, 20.74], [1.822, 4.426, 24.114], [4.48, 9.676, 23.014], [5.92, 9.672, 24.542], [3.068, 0.933, 22.532], [0.486, 1.0, 13.37], [7.283, 8.934, 16.002], [2.584, 0.025, 12.124], [10.562, 9.146, 14.795], [9.277, 7.334, 18.6], [6.414, 10.399, 15.601], [2.759, 1.916, 13.922], [7.595, 1.14, 15.837], [5.3, 10.24, 17.055], [7.993, 6.635, 16.554], [6.597, 7.858, 12.233], [1.3, 4.172, 16.434], [1.512, 1.111, 18.647], [10.594, 2.909, 16.868], [2.798, 3.232, 16.677], [1.94, 7.284, 18.304], [3.394, 7.23, 17.088], [3.175, 5.738, 13.594], [7.017, 2.91, 20.418], [7.178, 5.026, 18.433], [4.948, 1.411, 15.062], [4.995, 7.041, 14.241], [2.933, 0.865, 16.598], [1.152, 8.394, 13.706], [1.149, 4.314, 14.677], [9.52, 4.263, 13.508]]}, "run_times": ["melt and quench of 2 cells with the learned potential PET-MAD, 64 runs (170 atoms): 2,538 to 6,444 s each on 4 vCPUs (AMD EPYC, Intel Xeon).", "r²SCAN relaxation, 128 runs (170 atoms): 143 to 1,009 s each on 16 vCPUs (AMD EPYC, Intel Xeon).", "HSE06 single point, 4 runs (170 atoms): 505 to 1,265 s each on 16 vCPUs (AMD EPYC, Intel Xeon)."]}